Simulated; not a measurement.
{"formula": "BaSrZr2O6", "space_group": "Cmmm", "property": "effective masses", "method": {"name": "r²SCAN without spin–orbit coupling or phonons, as the bare bands' conductivity masses, averaged over each edge's carriers at 300 K", "program": "The DFT code and BoltzTraP2 26.3.1", "known_error": "In our tests against HSE06 with spin–orbit coupling, r²SCAN's mean masses were 8% off for the electrons of 12 semiconductors and 13% off for the holes of nine, which were mostly too light."}, "notes": ["A carrier's mass is the harmonic mean over directions.", "The distance to the next band is the least at one k-point, among the states within 0.1 eV of the edge.", "Coordinates of k are in the reciprocal axes of the conventional cell.", "The remaining notes are on the crystal's structure and ground state.", "The gap in r²SCAN is typically 20 to 30% too narrow, by our tests."], "structure": {"cell": {"a": 8.279, "b": 8.332, "c": 4.196}, "sites": [["Ba", "2a", 0, 0, 0], ["Sr", "2b", 0.5, 0, 0], ["Zr", "4f", 0.25, 0.25, 0.5], ["O", "4e", 0.25, 0.25, 0], ["O", "4h", 0.2881, 0, 0.5], ["O", "4j", 0, 0.218, 0.5]], "relaxed_in": "r²SCAN", "starting_structure": "a calculated one from the Materials Project"}, "values": {"electron_mass_mₑ": 0.55, "electron_masses_by_direction_mₑ": {"along c": 0.38, "along a": 0.45, "along b": 1.7}, "electron_density_of_states_mass_mₑ": 0.78, "effective_density_of_conduction_states_at_300_K_per_cm3": 1.7e+19, "conduction_bottom_at": "Γ", "distance_to_the_next_conduction_band_eV": 0.01, "hole_mass_mₑ": 2.0, "hole_masses_by_direction_mₑ": {"along c": 1.4, "along b": 1.9, "along a": 4.4}, "hole_density_of_states_mass_mₑ": 3.1, "effective_density_of_valence_states_at_300_K_per_cm3": 1.4e+20, "valence_top_at": "zone-boundary point k = (0, 0, 0.5)", "distance_to_the_next_valence_band_eV": 0.0}, "ground_state": {"method": "r²SCAN", "program": "dft", "energy_above_hull_meV_per_atom": 22, "magnetic_order": "none"}, "run_times": {"this_property": ["r²SCAN single point with band energies (10 atoms, 64 k-points, bands at 72 k-points): 15 s on 4 vCPUs (AMD EPYC).", "r²SCAN single point with band energies, 5 runs (10 atoms, 64 k-points): from 7 s (bands at 249 k-points) to 13 s (bands at 320 k-points) on 16 vCPUs (AMD EPYC), summing to 49 s.", "BoltzTraP2, band interpolation and Boltzmann transport (10 atoms, 8 bands, 727 irreducible k-points): 34 s on 4 vCPUs (Intel Xeon).", "Together these used 16 vCPU-minutes."]}}